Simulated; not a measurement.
{"formula": "Co21Ge2B6", "space_group": "Fm-3m", "property": "Raman spectrum", "method": {"name": "harmonic modes at Γ, from force constants by displacements in r²SCAN", "program": "The DFT code, with our own scripts for the modes and their symmetries", "known_error": "In our tests on 8 metals, half of 23 measured Raman lines were met within 2.1%, but three were 13 to 15% off."}, "notes": ["Only a few kinds of bond are examined in naming a mode's motion, so it may also stretch others.", "The lines' areas aren't calculated.", "Scattering by magnons is left out.", "The k-points can move a metal's low modes far: in our tests a denser mesh raised one by half in one metal, and made a large imaginary one real in another.", "The remaining notes are on the crystal's structure and ground state.", "r²SCAN puts the magnetic metals Cr, Fe and Co too low in energy beside many of their compounds, so one that has been made can seem unstable, most of all where that element is among its competing phases.", "r²SCAN can give a metal moments that are too large, or that the real one lacks, and can choose the wrong order."], "caution": "Some of these results are doubtful; see the notes after them.", "structure": {"cell": {"a": 10.384}, "sites": [["Co", "4a", 0, 0, 0], ["Co", "32f", 0.3802, 0.3802, 0.3802], ["Co", "48h", 0, 0.1698, 0.1698], ["Ge", "8c", 0.25, 0.25, 0.25], ["B", "24e", 0.2788, 0, 0]], "relaxed_in": "r²SCAN", "starting_structure": "a calculated one from the Materials Project"}, "values": {"lines_allowed_by_symmetry": 13, "strongest_line_cm-1": null, "strongest_line_percent_of_area": null, "strongest_line_efficiency_1e-9_per_cm_per_sr": null, "total_efficiency_1e-9_per_cm_per_sr": null, "lines": [{"frequency_cm-1": 98, "symmetry": "T2g", "kinetic_energy_and_motion": "Ge 61%, Co 39%"}, {"frequency_cm-1": 183, "symmetry": "Eg", "kinetic_energy_and_motion": "Co 92%"}, {"frequency_cm-1": 191, "symmetry": "T2g", "kinetic_energy_and_motion": "Co 97%"}, {"frequency_cm-1": 247, "symmetry": "A1g", "kinetic_energy_and_motion": "Co 97%"}, {"frequency_cm-1": 247, "symmetry": "T2g", "kinetic_energy_and_motion": "Co 78%, Ge 22%"}, {"frequency_cm-1": 262, "symmetry": "Eg", "kinetic_energy_and_motion": "Co 97%"}, {"frequency_cm-1": 266, "symmetry": "T2g", "kinetic_energy_and_motion": "Co 90%"}, {"frequency_cm-1": 286, "symmetry": "T2g", "kinetic_energy_and_motion": "Co 94%"}, {"frequency_cm-1": 293, "symmetry": "A1g", "kinetic_energy_and_motion": "Co 100%"}, {"frequency_cm-1": 315, "symmetry": "Eg", "kinetic_energy_and_motion": "Co 99%"}, {"frequency_cm-1": 488, "symmetry": "Eg", "kinetic_energy_and_motion": "B 88%; stretches Co–B"}, {"frequency_cm-1": 505, "symmetry": "A1g", "kinetic_energy_and_motion": "B 97%; stretches Co–B"}, {"frequency_cm-1": 560, "symmetry": "T2g", "kinetic_energy_and_motion": "B 98%; stretches Co–B"}], "optical_modes_by_where_symmetry_allows_them": {"Raman": "3A1g + 4Eg + 6T2g", "infrared": "8T1u", "neither Raman nor infrared": "A2g + 2A2u + 2Eu + 4T1g + 4T2u"}}, "ground_state": {"method": "r²SCAN", "program": "dft", "energy_above_hull_meV_per_atom": 27, "magnetic_order": "ferromagnetic"}, "notes_on_the_results": {"notes": ["In r²SCAN the crystal has no gap, so any laser would be in resonance.", "A separate calculation of its harmonic spectrum, by frozen waves, found no imaginary mode at its own wavevectors."]}, "run_times": {"this_property": ["r²SCAN finite-difference Γ-point phonons with their ground state (29 atoms, 7×7×7 k-mesh, spin-polarised): 46 min on 16 vCPUs (AMD EPYC)."]}}